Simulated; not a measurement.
{"formula": "Cu2MoS4", "space_group": "P-42m", "property": "band gap under pressure", "method": {"name": "r²SCAN+rVV10, from cells of slightly less and more volume with the shape and atoms relaxed, at 0 K", "program": "dft", "known_error": "In our tests of r²SCAN on nine mostly stiff crystals without moments, the gap's dE/d ln V was on average 1.0 eV from the measured one and its dE/dP 7 meV per GPa, though a soft crystal's error per GPa can be many times that."}, "notes": ["Its molecules, chains or layers are only weakly bound to one another, so the modulus, and any slope per GPa, is rough.", "The remaining notes are on the crystal's structure and ground state.", "r²SCAN+rVV10 puts Cu's and Ag's filled d levels too high, so such a compound's gap is typically 0.6 to 1.1 eV too narrow, and can close."], "caution": "Some of these results are doubtful; see the notes after them.", "structure": {"cell": {"a": 5.36, "c": 5.166}, "sites": [["Cu", "2e", 0.5, 0, 0], ["Mo", "1a", 0, 0, 0], ["S", "4n", 0.2404, 0.2404, 0.2494]], "relaxed_in": "r²SCAN+rVV10", "starting_structure": "a calculated one from the Alexandria database"}, "values": {"gap_slope_with_pressure_meV_per_GPa": -82.1, "gap_slope_with_log_volume_eV": 1.93, "least_direct_gap_slope_with_log_volume_eV": 0.82, "hydrostatic_bulk_modulus_GPa": 23.5}, "ground_state": {"method": "r²SCAN+rVV10", "program": "dft", "energy_above_hull_meV_per_atom": 75, "band_gap_eV": 1.15, "magnetic_order": "none"}, "notes_on_the_results": {"notes": ["With 2% less and more volume (steps of 0.02 in ln V), and the shape and atoms relaxed, the pressure changes by +0.51 and −0.43 GPa, which is a bulk modulus of 23.5 GPa. Each 1% of volume changes a by 0.12% and c by 0.75%.", "The r²SCAN+rVV10 gap changes by −39 meV when squeezed and by +38 meV when stretched, so dE/d ln V is 1.93 eV and dE/dP is −82.1 meV per GPa.", "The least direct gap changes by −20 meV when squeezed and by +13 meV when stretched, so its dE/d ln V is 0.82 eV and its dE/dP is −34.9 meV per GPa.", "A slope of under 1 eV in the volume is within the method's error, so even its sign is unsure.", "The remaining notes are on the crystal's structure and ground state.", "Another structure of this formula, one built by analogy with a form of Cu₂WS₄, in space group I-42m, lies 7 meV per atom below the crystal."]}, "run_times": {"this_property": ["r²SCAN+rVV10 relaxation in a fixed cell, 5 runs (7 atoms, 250 k-points): from 12 s (1 step) to 25 s (4 steps) on 4 vCPUs (AMD EPYC), summing to 95 s.", "r²SCAN+rVV10 single point with band energies, 3 runs (7 atoms, 54 k-points, bands at 26 k-points): 8 s each on 4 vCPUs (AMD EPYC), summing to 24 s.", "Together these used 7.9 vCPU-minutes."]}}